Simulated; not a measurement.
{"formula": "Zr4SbAs2P", "space_group": "P-6m2", "property": "orbital make-up of the electronic states", "method": {"name": "r²SCAN, with Löwdin's projections of the states", "program": "our DFT code", "known_error": "In our tests on 61 crystals, our DFT code and VASP agreed within 0.05 eV on a centre and 1 point on a share nine times in ten, but another choice of orbitals often changes a share by 10 to 60% of itself, and typically moves a centre by 0.1 eV, or by 0.3 for an early metal's d and 0.7 for a metal's p."}, "notes": ["Our DFT code projects the states on free atoms' orbitals, made orthogonal by Löwdin's method, and our own script averages over energy, so counts and shares are approximate.", "A shell's centre is the mean energy of the middle 80% of its filled states, over all its element's atoms, and its marks are the means around their 10% and 90% points. Its count includes its share of the bonds, so a formally empty shell has one too.", "Energies are from the Fermi level, and states are counted down to −17 eV. A shell may have gaps between its marks, so its centre is a mean and needn't be a level. Weight in a distant band can pull a mark far out, and the centre too.", "Densities of states are of both spins, and are converged to about 5%, except beside narrow peaks and in dips. Those at the Fermi level are averaged over about 0.1 eV, so beside a steep edge they take in its tail.", "The rest of the states lies in shells that aren't named, such as most elements' outer s, or in no orbital, as between the atoms. Most metals' empty p shells aren't projected on, so their neighbours' counts and shares take in part of that weight.", "These states are calculated without spin–orbit coupling, which would split Sb 5p."], "values": {"filled_shells": {"Zr 4d": {"electrons_per_atom": 3.1, "centre_eV": -2.96, "lower_mark_eV": null, "upper_mark_eV": -0.5}, "Sb 5s": {"electrons_per_atom": 1.5, "centre_eV": -9.9, "lower_mark_eV": -10.6, "upper_mark_eV": -8.1}, "Sb 5p": {"electrons_per_atom": 3.6, "centre_eV": -3.13, "lower_mark_eV": -5.0, "upper_mark_eV": -1.3}, "As 4s": {"electrons_per_atom": 1.5, "centre_eV": -12.07, "lower_mark_eV": -12.6, "upper_mark_eV": -10.8}, "As 4p": {"electrons_per_atom": 3.7, "centre_eV": -4.12, "lower_mark_eV": -5.5, "upper_mark_eV": -2.8}, "P 3p": {"electrons_per_atom": 3.9, "centre_eV": -3.51, "lower_mark_eV": -5.1, "upper_mark_eV": -2.2}}, "states_at_the_fermi_level_per_eV_per_atom": 0.28, "mean_states_per_eV_per_atom_in_ranges_from_the_fermi_level": {"−1.5 to 0 eV": 0.38, "−0.3 to 0 eV": 0.27, "0 to 0.3 eV": 0.32, "0 to 1.5 eV": 0.61}, "shares_at_the_fermi_level_percent": {"Zr 4d": 87, "As 4p": 3, "Sb 5p": 3, "P 3p": 2, "the rest": 4}, "states_at_the_fermi_level_per_eV_per_atom_of_its_element": {"Zr 4d": 0.49, "Sb 5s": 0.009, "Sb 5p": 0.063, "As 4s": 0.001, "As 4p": 0.038, "P 3p": 0.043}}, "structure": {"cell": {"a": 3.844, "c": 13.14}, "sites": [["Zr", "2g", 0, 0, 0.3755], ["Zr", "2h", "1/3", "2/3", 0.1479], ["Sb", "1a", 0, 0, 0], ["As", "2i", "2/3", "1/3", 0.2603], ["P", "1d", "1/3", "2/3", 0.5]], "relaxed_in": "r²SCAN", "starting_structure": "a calculated one from the Open Quantum Materials Database"}, "ground_state": {"method": "r²SCAN", "program": "our DFT code", "energy_above_hull_meV_per_atom": 69, "magnetic_order": "none"}, "notes_on_the_results": {"notes": ["Part of Zr 4d lies far down, among the s bands, which pull its lower mark down to −7.6 eV, so that isn't given as a value.", "Within 1.5 eV of the Fermi level the density of states, per eV and atom and averaged over about 0.1 eV, is highest (0.87) at +1.20 eV. Within 1.5 eV of the Fermi level it is lowest (0.19) at the lower end of that range."]}, "run_times": {"this_property": ["Our DFT code, r²SCAN single point with density of states (8 atoms, 363 k-points, 2,000-point k-mesh for the density of states): 63 s on 4 vCPUs (Intel Xeon)."]}}